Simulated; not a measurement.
{"formula": "Sr2NiIrO6", "space_group": "Fm-3m", "property": "effective masses", "method": {"name": "r²SCAN+U without spin–orbit coupling or phonons, as the bare bands' conductivity masses, averaged over each edge's carriers at 300 K", "program": "The DFT code and BoltzTraP2 26.3.1"}, "notes": ["The distance to the next band is the least at one k-point, among the states within 0.1 eV of the edge.", "The masses are averaged over magnetic domains.", "Spin–orbit coupling on its heavy atoms can change the masses markedly.", "The moments are held in their order, which a real crystal may have lost at 300 K. Another order, even of nearly the same energy, can halve or double a heavy mass.", "The magnetic cell is 4 times as large as the crystal's primitive cell. That folds the bands, so the next band can be the same one, brought from another wavevector.", "These masses can depend strongly on the U, and with the same U two codes differed by a quarter in one of our tests. Real carriers in such a crystal may hop as small polarons, which are left out.", "The remaining notes are on the crystal's structure and ground state.", "The magnetic orders were compared without spin–orbit coupling, which is strong on Ir, and can change which is lowest.", "r²SCAN+U can choose the wrong magnetic order, or give one to a crystal that really has none."], "caution": "Some of these results are doubtful; see the notes after them.", "structure": {"cell": {"a": 7.871}, "sites": [["Sr", "8c", 0.25, 0.25, 0.25], ["Ni", "4a", 0, 0, 0], ["Ir", "4b", 0.5, 0.5, 0.5], ["O", "24e", 0.2562, 0, 0]], "relaxed_in": "r²SCAN+U (U = 2.4 eV on Ni)", "starting_structure": "a calculated one from the Open Quantum Materials Database"}, "values": {"electron_mass_mₑ": 4.6, "electron_density_of_states_mass_mₑ": 4.9, "effective_density_of_conduction_states_at_300_K_per_cm3": 2.8e+20, "distance_to_the_next_conduction_band_of_its_spin_eV": 0.0, "hole_mass_mₑ": 2.0, "hole_density_of_states_mass_mₑ": 3.7, "effective_density_of_valence_states_at_300_K_per_cm3": 1.8e+20, "distance_to_the_next_valence_band_of_its_spin_eV": 0.0}, "ground_state": {"method": "r²SCAN+U", "program": "dft", "energy_above_hull_meV_per_atom": 8, "magnetic_order": "antiferromagnetic"}, "notes_on_the_results": {"notes": ["Two bands of one spin meet at the valence top, to within 5 meV.", "The gap of these bands, 0.64 eV, is well under HSE06's, 1.81, but HSE06 can overstate the gaps of such compounds, so either may be the nearer.", "The remaining notes are on the crystal's structure and ground state.", "The crystal lies 8 meV per atom above another structure of this formula, one from the Materials Project in space group I4/m.", "In its magnetic order, a distortion shifts atoms by up to 0.01 Å, which is averaged out in the structure that is given.", "The crystal has moments on Ir, which has no U, and in our tests on such compounds the gap in r²SCAN+U was typically a third of HSE06's."], "on_the_method": {"known_error": "We have no test on magnets or on bands as narrow as its electrons', whose masses depend strongly on the functional and the U, and whose real carriers often hop as small polarons."}}, "run_times": {"this_property": ["r²SCAN+U single point with band energies, 8 runs (40 atoms, 128 k-points, spin-polarised): from 28 s (bands at 2 k-points) to 3.0 min (bands at 217 k-points) on 16 vCPUs (AMD EPYC), summing to 18 min.", "BoltzTraP2, band interpolation and Boltzmann transport (40 atoms, 22 bands, 332 irreducible k-points): 8 s on 4 vCPUs (AMD EPYC).", "Together these used 4.8 vCPU-hours."]}}